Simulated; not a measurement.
{"material": "rutile TiO₂ with 2 La for Ti and 1 Mo for Ti in 8 formula units, in the lowest arrangement found, stress-free", "wanted": "its energy against competing phases", "series": ["rutile TiO₂ with 2 La for Ti in 8 formula units, made neutral, in the lowest arrangement found, stress-free: what makes it neutral changes", "rutile TiO₂ with 2 M for Ti and 1 Mo for Ti in 8 formula units, in the lowest arrangement found, stress-free: M changes", "rutile TiO₂ with n times 2 La for Ti and 1 Mo for Ti, in the lowest arrangement found, stress-free: the share changes", "rutile TiO₂ with 2 La for Ti and 1 M for Ti in 8 formula units, in the lowest arrangement found, stress-free: M changes"], "method": "Plane-wave PAW DFT in VASP 6.6.1 (a patched build, r10 and r13), at 0 K and without spin, in a neutral periodic cell, Ti₅La₂MoO₁₆. It has a cutoff of 600 eV, mostly the GW potentials, a correction for Pulay stress, and 16 k-points, moved a quarter of a step off Γ. The learned potential PET-MAD relaxed all 12 distinct arrangements of the added and missing atoms. It then searched for distortions from 202 shaken starts, and PBEsol relaxed its lowest 6 minima and went on from the lowest. The arrangements had two searches, of which the second and longer favoured symmetric ones, and replaced the first only if PBEsol put it 3 meV per formula unit lower. As the cell repeats, its added Mo and La atoms form endless rows of sites under 4.7 Å apart. Each functional relaxed the atoms and the lattice itself, and went on downhill wherever a vibration at Γ was unstable, alone or with a strain, whose stiffness was taken from the learned potential. So only distortions with this cell's period were tried. PBEsol had put 3 other forms of the rutile cell, with up to 4.0% less volume, within 20 meV per formula unit of its own, so r²SCAN+rVV10 and the LDA then relaxed them too. Since the functionals then had different forms of the rutile cell, r²SCAN+rVV10, PBEsol and the LDA each relaxed another functional's form too. That gave no minimum of this phase over 0.5 meV per formula unit below the one that each functional already had, which may be such a form itself. Each functional's values are for the lowest minimum of this phase that it reached, to within 0.5 meV per formula unit, and any force constants that it takes from PBEsol are for PBEsol's own relaxation of that form or of its start. Each other phase has its own search and relaxations, in a cell and on a k-mesh of its own. The α-PbO₂-type cell had no test of its vibrations in DFT. HSE06's energies are for the r²SCAN+rVV10 structures, as PBEsol's on a fine k-mesh plus the hybrid's change from it on a coarse one. For the rutile cell it has the lower of two: on the form that r²SCAN+rVV10 kept, and on that functional's relaxation of the one that PBEsol had chosen.", "definitions": "A formula unit is that of the undoped host, TiO₂, with its share of any added or missing atoms. Energies have no zero-point or thermal part, and no surfaces. A cell's framework is the bonds of the cations on Ti's sites, up to 1.3 times each one's mean length. The cell counts as its phase while it keeps most of the ideal framework's bonds, gains few others, and keeps roughly its shape, so it may be tilted, distorted, or rebuilt around a dopant. Coordinations are Hoppe's effective ones.", "known_errors": ["Against measurements, where the first method is judged by marks that were set beforehand.", "The enthalpy from undoped rutile to anatase, brookite and α-PbO₂-type TiO₂, in r²SCAN+rVV10, PBEsol, the LDA and HSE06: 3 changes are off by 169%, 287%, 240% and 305% of their mean size (mark 50%); the sign is right in 0, 0, 0 and 0 of 3 (mark 100%). That misses.", "Every method here puts undoped anatase, brookite and α-PbO₂-type TiO₂ below rutile, though all three are measured to lie above it.", "In four cases, finer k-meshes moved these energies by up to 1.5 meV per formula unit (6% of that difference), and HSE06's by up to 4 meV (1% of that one).", "A doped cell is one arrangement, and not an average over them. So the arrangement, and the cell's shape, can decide the sign of a change, and of a trend with the share.", "The learned potential slightly favours polar forms. Of the first 135 cells that were searched again from another seed, two ended lower, by 1 and 4 meV per formula unit. "], "doubts": ["Some of these results are doubtful; see the notes after them."], "the anatase phase's energy over the rutile one's, in meV per formula unit": {"r²SCAN+rVV10": -127.7, "PBEsol": -133.7, "LDA": -144.8, "HSE06": -155.1, "methods_agree_on_the_sign": "yes"}, "the α-PbO₂-type phase's energy over the rutile one's, in meV per formula unit": {"r²SCAN+rVV10": -251.0, "PBEsol": -208.3, "LDA": -274.6, "HSE06": -166.5, "methods_agree_on_the_sign": "yes"}, "changes": {"from": "rutile TiO₂, stress-free", "the anatase phase's energy over the rutile one's, in meV per formula unit": {"r²SCAN+rVV10": -123.4, "PBEsol": -70.9, "LDA": -110.2, "HSE06": -63.8, "methods_agree_on_the_sign": "yes"}, "the α-PbO₂-type phase's energy over the rutile one's, in meV per formula unit": {"r²SCAN+rVV10": -224.4, "PBEsol": -185.9, "LDA": -246.1, "HSE06": -160.3, "methods_agree_on_the_sign": "yes"}}, "each_phase_in_r²SCAN+rVV10": {"rutile": {"space_group": "C2", "a_b_c_A": [4.824, 4.824, 3.311], "volume_per_formula_unit_A3": 38.22, "mean_bond_A_and_coordination": {"Mo": [1.773, 3.9], "Ti": [1.917, 5.0], "La": [2.39, 6.0]}, "framework's_bonds": {"ideal": 48, "lost": 6, "new": 2}, "largest_shift_from_an_ideal_site_A": 0.63, "HSE06_gap_eV": 4.02}, "anatase": {"space_group": "P1", "a_b_c_A": [3.793, 3.911, 10.855], "volume_per_formula_unit_A3": 39.53, "mean_bond_A_and_coordination": {"Ti": [1.925, 5.3], "La": [2.426, 6.5], "Mo": [1.838, 4.9]}, "framework's_bonds": {"ideal": 48, "lost": 2, "new": 2}, "largest_shift_from_an_ideal_site_A": 1.34, "HSE06_gap_eV": 3.59}, "α-PbO₂-type": {"space_group": "P1", "a_b_c_A": [4.742, 5.749, 5.168], "volume_per_formula_unit_A3": 35.18, "mean_bond_A_and_coordination": {"Ti": [1.925, 5.0], "Mo": [1.869, 4.9], "La": [2.461, 7.6]}, "framework's_bonds": {"ideal": 48, "lost": 0, "new": 4}, "largest_shift_from_an_ideal_site_A": 0.68, "HSE06_gap_eV": 3.62}}, "notes_on_the_results": {"doubts": ["The rutile cell ends in another form in r²SCAN+rVV10 than in PBEsol and the LDA, so their values are for different structures, in which some distances differ by about 1.0 Å or more, even at one volume.", "The rutile cell is partly rebuilt, since in r²SCAN+rVV10 its framework has 2 bonds that the ideal phase lacks.", "The rutile cell is partly rebuilt, since in PBEsol and the LDA its framework has 4 bonds that the ideal phase lacks.", "The functionals end in different forms of the rutile cell, whose framework's bonds number 44 in r²SCAN+rVV10, 48 in PBEsol and 48 in the LDA.", "From some starts the learned potential relaxed the anatase cell into another structure, which it put about 14 meV per formula unit lower, so that cell is probably only metastable.", "The anatase cell is partly rebuilt, since its framework has 2 bonds that the ideal phase lacks.", "The α-PbO₂-type cell is partly rebuilt, since its framework has 4 bonds that the ideal phase lacks.", "HSE06's energy for the rutile cell isn't for the form that r²SCAN+rVV10 kept, but for another of that functional's relaxed forms, which HSE06 puts 11 meV per formula unit lower."]}, "run_times": ["a search with the learned potential PET-MAD, 3 runs (24 atoms): 102 to 135 s each on 16 vCPUs (Intel Xeon).", "a search with the learned potential PET-MAD, 3 runs (24 atoms): 156 to 326 s each on 32 vCPUs (AMD EPYC, Intel Xeon).", "PBEsol relaxation in VASP, 17 runs (24 atoms): 79 to 821 s each on 16 vCPUs (AMD EPYC, Intel Xeon).", "PBEsol forces on displaced atoms in VASP, 24 runs (24 atoms): 878 to 1,957 s each on 16 vCPUs (AMD EPYC, Intel Xeon).", "r²SCAN+rVV10 relaxation in VASP, 11 runs (24 atoms): 469 to 1,730 s each on 16 vCPUs (AMD EPYC, Intel Xeon).", "PBEsol permittivity and Born charges by perturbation theory in VASP, 4 runs (24 atoms): 727 to 2,150 s each on 16 vCPUs (AMD EPYC, Intel Xeon).", "r²SCAN+rVV10 forces on displaced atoms in VASP, 25 runs (24 atoms): 491 to 1,893 s each on 16 vCPUs (AMD EPYC, Intel Xeon).", "LDA relaxation in VASP, 7 runs (24 atoms): 176 to 878 s each on 16 vCPUs (AMD EPYC, Intel Xeon).", "LDA forces on displaced atoms in VASP, 9 runs (24 atoms): 164 to 1,144 s each on 16 vCPUs (AMD EPYC, Intel Xeon).", "r²SCAN+rVV10 relaxation under constant forces in VASP, 2 runs (24 atoms): 1,972 to 2,037 s each on 16 vCPUs (AMD EPYC).", "r²SCAN+rVV10 levels on a fine mesh in VASP (24 atoms): 599 s on 16 vCPUs (AMD EPYC).", "PBEsol relaxation under constant forces in VASP, 2 runs (24 atoms): 450 to 617 s each on 16 vCPUs (AMD EPYC).", "PBEsol levels on a fine mesh in VASP, 5 runs (24 atoms): 230 to 642 s each on 16 vCPUs (AMD EPYC, Intel Xeon).", "LDA permittivity and Born charges by perturbation theory in VASP (24 atoms): 2,062 s on 16 vCPUs (AMD EPYC).", "LDA relaxation under constant forces in VASP, 2 runs (24 atoms): 365 to 403 s each on 16 vCPUs (AMD EPYC, Intel Xeon).", "LDA levels on a fine mesh in VASP (24 atoms): 337 s on 16 vCPUs (AMD EPYC).", "HSE06 single point in VASP, 4 runs (24 atoms): 560 to 863 s each on 32 vCPUs (AMD EPYC, Intel Xeon).", "dielectric-dependent hybrid single point in VASP (24 atoms): 584 s on 32 vCPUs (Intel Xeon).", "a relaxation with the learned potential PET-MAD (24 atoms): 67 s on 8 vCPUs (AMD EPYC)."]}